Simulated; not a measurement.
{"formula": "C12H8Cl2O9Pb2S2", "space_group": "P-1", "property": "Bader charges", "method": {"name": "r²SCAN+rVV10, with Bader's analysis of the density", "program": "our DFT code", "known_error": "In our tests on over 100 crystals, our DFT code's and VASP's mean charges of an element differed by 0.01 e in the median, and by about 0.3 e at most, in perchlorates, where our DFT code's match a calculation with all the electrons."}, "notes": ["Sites are numbered by element in the order of the structure's list, and are given only where an element's atoms differ by 0.05 e or more.", "A Bader charge is not an oxidation state: in a salt it's usually smaller, and in an alloy it also counts how the atoms share the space.", "Our own script averages the atoms' charges, and gives any maximum of the density on a bond between two like atoms of a non-metal or metalloid to those atoms.", "The values leave out spin–orbit coupling.", "The remaining notes are on the crystal's structure and ground state.", "The gap in r²SCAN+rVV10 is typically 20 to 30% too narrow, by our tests.", "With spin–orbit coupling a gap in r²SCAN+rVV10 is usually too narrow, so it needn't be nearer the real one than the gap without."], "caution": "The crystal's structure or ground state is in some doubt; see the notes after the results.", "values": {"mean_charges_e": {"Pb": 1.54, "H": 0.22, "C": 0.09, "O": -1.35, "S": 3.36, "Cl": -0.25}, "charges_of_unlike_sites_e": {"H1": 0.09, "H2": 0.08, "H3": 0.08, "H4": 0.07, "H5": 0.65, "H6": 0.12, "H7": 0.59, "H8": 0.11, "C1": 0.02, "C2": -0.01, "C3": 0.68, "C4": -0.03, "C5": 0.69, "C6": 0.01, "C7": 0.06, "C8": -0.21, "C9": 0.04, "C10": -0.24, "C11": 0.06, "C12": 0.01, "O1": -1.25, "O2": -1.26, "O3": -1.41, "O4": -1.41, "O5": -1.23, "O6": -1.39, "O7": -1.4, "O8": -1.4, "O9": -1.4}, "mean_basin_volumes_Å3": {"Pb": 22.6, "H": 5.2, "C": 10.3, "O": 15.3, "S": 5.1, "Cl": 31.1}}, "structure": {"cell": {"a": 7.096, "b": 10.47, "c": 12.307, "alpha": 93.69, "beta": 89.66, "gamma": 110.59}, "sites": [["Pb", "2i", 0.1793, 0.4002, 0.4603], ["Pb", "2i", 0.1998, 0.9329, 0.4284], ["H", "2i", 0.0975, 0.6672, 0.2128], ["H", "2i", 0.0766, 0.4003, 0.9659], ["H", "2i", 0.127, 0.2624, 0.0797], ["H", "2i", 0.2224, 0.2577, 0.269], ["H", "2i", 0.3909, 0.5985, 0.2841], ["H", "2i", 0.3986, 0.0946, 0.8853], ["H", "2i", 0.4942, 0.4909, 0.2745], ["H", "2i", 0.4934, 0.763, 0.8386], ["C", "2i", 0.0301, 0.1849, 0.1295], ["C", "2i", 0.0327, 0.426, 0.7981], ["C", "2i", 0.0351, 0.9162, 0.6947], ["C", "2i", 0.0828, 0.1831, 0.2374], ["C", "2i", 0.0989, 0.5063, 0.709], ["C", "2i", 0.13, 0.4642, 0.8984], ["C", "2i", 0.1442, 0.9142, 0.9142], ["C", "2i", 0.2079, 0.0166, 0.7433], ["C", "2i", 0.2641, 0.0161, 0.8514], ["C", "2i", 0.2694, 0.6271, 0.7264], ["C", "2i", 0.2948, 0.5857, 0.9133], ["C", "2i", 0.3654, 0.6685, 0.8279], ["O", "2i", 0.0163, 0.0839, 0.4096], ["O", "2i", 0.0071, 0.469, 0.6122], ["O", "2i", 0.2236, 0.2225, 0.6324], ["O", "2i", 0.2118, 0.7542, 0.5619], ["O", "2i", 0.3664, 0.501, 0.2903], ["O", "2i", 0.4121, 0.0782, 0.5667], ["O", "2i", 0.4333, 0.6237, 0.5394], ["O", "2i", 0.4575, 0.1616, 0.347], ["O", "2i", 0.4681, 0.7712, 0.2732], ["S", "2i", 0.3521, 0.1477, 0.6635], ["S", "2i", 0.3728, 0.7198, 0.6134], ["Cl", "2i", 0.2114, 0.9122, 0.0496], ["Cl", "2i", 0.4131, 0.6332, 0.0398]], "relaxed_in": "r²SCAN+rVV10", "starting_structure": "a measured one from the Crystallography Open Database"}, "ground_state": {"method": "r²SCAN+rVV10", "program": "our DFT code", "energy_above_hull_meV_per_atom": 245, "magnetic_order": "none"}, "notes_on_the_results": {"notes": ["The remaining notes are on the crystal's structure and ground state.", "Its volume ends 5% smaller than in the measured structure from which it began. The calculation leaves out thermal and zero-point expansion.", "The ground state's band edges weren't searched for again with spin–orbit coupling, so its gap with that may be too wide."]}, "run_times": {"this_property": ["Our DFT code, r²SCAN+rVV10 single point with Bader charges (70 atoms, 60 k-points): 69 s on 16 vCPUs (AMD EPYC)."]}}